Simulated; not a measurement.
{"material": "amorphous SiO₂/largely crystalline HfO₂ with an oxide layer of Pa, at 3.6×10¹⁴ cations/cm²", "family": "thinner and thicker dipole layers between amorphous silica and largely crystalline hafnia", "design": {"dopant": "Pa", "codopant": null, "share": 50, "cations": 4}, "added_cations_1e14_per_cm2": {"Pa": 3.63}, "method": "Learned potentials made this structure. NEP89 quenched the two films, and PET-MAD relaxed them, and then, with every mass set to 25 u, melted the middle of the stack at 5000 K, held it at 3200 K for 4.5 ps, cooled it to 1400 K in 9 ps and then to 100 K, and relaxed it. r²SCAN at 500 eV (PAW, Γ point, dipole correction) then relaxed it for up to 12 steps, towards 0.12 eV/Å. Atoms tagged 0 stayed where the potentials put them, and those tagged 2 moved as one body. The undoped stacks' and crystalline oxides' values were calculated beforehand in the DFT code, with the same PAW files. A threshold shift is the vacuum step of a blank, which is the same stack with a layer of HfO₂, less this stack's. The blank's layer has as many cations as this one. What HSE06 adds to the blank is taken from a blank with eight. No cell was tested for whether bonds still join the silica to the hafnia.", "check_against_measurements": "At this dose the method failed its check. With La, Al and Y, mean shifts from the blank were 0.165 V off, where predicting no shift gives 0.166, though the three came out in the measured order. From the stack with no layer, which wasn't the check's zero, they were 0.05 V off. The measured values were interpolated or scaled from other doses, and the other elements and quantities are unchecked at this one. No measured shift was compared for Pa.", "limits": "There is no silicon channel, gate metal or fixed charge, and the layer was put at the interface by hand. The potentials have no explicit long-range electrostatics. PET-MAD's energies favour large dipoles more than r²SCAN's do, so it probably exaggerates differences between layers. The slab's free faces can set its gap. The melt's height is fixed by an assumed volume for each oxide, which the added thickness mostly repeats.", "note": "This is one small glass. Its step scatters from glass to glass by 0.6 to 1.2 V, depending on the layer, so only the mean of many is a prediction. A state's shares are as the DFT code divides it among the atoms, and another division would give other shares.", "zero_of_the_shifts": "The blank only adds HfO₂ to HfO₂, which should shift nothing, yet its vacuum step lies 0.21 ± 0.05 V from that of the stack with no layer, for an unknown cause. So the zero of these shifts is unsure by about that much, and those from the blank were mostly more negative than the measured ones.", "threshold_shift_of_all_cells_V": {"mean": -0.233, "standard_error": 0.067, "cells": 126, "mean_from_the_stack_with_no_layer": -0.027}, "r2SCAN": {"vacuum_step_hafnia_less_silica_eV": -1.093, "slab_gap_eV": 2.529, "highest_filled_state_shares": {"O": 0.96, "Si": 0.0, "Hf": 0.04, "Pa": 0.0}, "lowest_empty_state_shares": {"O": 0.09, "Si": 0.0, "Hf": 0.0, "Pa": 0.9}, "threshold_shift_V": -0.262, "largest_force_left_eV_per_angstrom": 0.089, "dopants": {"Pa": {"effective_coordination_number": 5.32, "oxygen_bond_angstrom": 2.172, "share_of_its_oxygens_on_Si": 0.57, "share_of_its_oxygens_on_Hf": 0.57}}, "Si_O_Si_bridges": 35, "oxygens_on_one_Si": 26, "O_O_bonds": 0}, "structure_from_the_learned_potentials": {"cell_angstrom": [10.5, 10.5, 29.0], "elements": "O O O O O O Si Si O Si Si O Si Si O O O Si O O O O O Si O Si O O O O O O Si O O Si Si Si O Si O O O O Si O O O Si O O Si Si Si O Si O O O Si O Si O O O Si O O O Si O O O Hf O Hf O O Hf O O O O O Hf Hf O O O O O O Hf O Hf O O O O Hf O O O O O O Hf Hf Hf Hf O O Hf O O O Hf Hf O O O Hf O O O Hf Hf Hf O Hf O O O Hf Hf O O Hf O O O O O Hf O O Pa O O O O Pa O O O Pa Pa O", "tags": "01001011010111000000111110000110010111011001010100001110001000111111111121122112221212221211211211112221111212112222212221212222212112111211211111111111111111", "positions_angstrom": [[6.141, 8.973, 7.743], [1.507, 6.542, 12.622], [9.391, 1.949, 9.503], [10.166, 5.298, 6.697], [1.048, 7.738, 10.248], [6.963, 2.756, 8.855], [8.367, 3.218, 9.632], [9.725, 8.806, 18.782], [1.742, 6.793, 5.925], [4.554, 8.844, 10.937], [8.683, 5.002, 7.303], [8.769, 0.384, 11.552], [7.52, 4.695, 12.034], [3.298, 8.829, 17.839], [5.403, 3.307, 6.898], [3.148, 7.397, 8.102], [1.824, 9.548, 8.426], [3.17, 6.574, 6.697], [3.683, 3.306, 8.875], [4.172, 9.455, 9.492], [5.298, 10.126, 11.638], [8.302, 2.894, 18.65], [9.692, 7.746, 12.02], [3.697, 3.383, 10.545], [5.299, 7.436, 10.571], [0.199, 6.823, 6.447], [8.494, 9.266, 7.019], [4.538, 7.1, 5.969], [6.724, 8.22, 5.448], [4.6, 2.21, 11.251], [10.494, 5.354, 11.067], [7.877, 6.436, 7.082], [0.592, 8.653, 9.013], [2.196, 3.307, 11.157], [10.077, 9.801, 9.496], [9.027, 0.412, 9.964], [0.436, 6.861, 11.442], [6.466, 8.33, 14.561], [7.638, 0.006, 9.257], [8.672, 7.335, 13.19], [9.895, 10.033, 13.855], [3.407, 5.007, 6.949], [8.854, 4.558, 8.876], [2.116, 3.163, 14.322], [5.357, 8.448, 6.386], [6.527, 3.924, 13.021], [4.016, 9.436, 6.728], [5.341, 1.239, 13.764], [8.147, 7.855, 6.237], [7.968, 3.675, 6.618], [6.979, 1.038, 6.91], [7.304, 10.127, 7.731], [4.609, 0.95, 12.309], [5.353, 5.849, 10.315], [7.146, 9.541, 15.474], [4.506, 4.257, 7.864], [0.11, 7.644, 7.849], [5.345, 5.358, 8.778], [7.306, 8.205, 13.181], [3.329, 9.028, 8.176], [9.567, 7.525, 5.469], [6.842, 2.643, 7.246], [8.388, 3.528, 11.25], [5.927, 4.301, 15.976], [3.398, 8.386, 11.943], [9.352, 0.801, 12.984], [4.226, 4.885, 10.997], [4.963, 8.92, 14.354], [6.816, 5.464, 10.834], [1.993, 4.196, 15.565], [3.726, 7.876, 16.58], [3.049, 0.671, 12.694], [10.336, 3.503, 23.55], [4.784, 6.156, 16.091], [0.701, 6.214, 17.535], [10.335, 10.193, 22.025], [5.085, 9.075, 21.738], [8.407, 3.583, 16.188], [5.054, 0.006, 15.725], [5.084, 6.353, 21.538], [5.086, 3.824, 21.728], [6.833, 3.504, 23.548], [0.157, 1.996, 18.838], [8.585, 9.078, 21.732], [4.959, 0.92, 19.293], [6.835, 4.942, 22.019], [10.337, 6.309, 23.49], [10.333, 1.06, 23.502], [1.903, 9.078, 14.522], [1.584, 9.074, 21.733], [9.975, 4.287, 14.036], [3.121, 2.03, 18.678], [1.584, 7.601, 23.122], [2.964, 4.922, 19.806], [9.16, 9.899, 15.801], [8.586, 3.828, 21.736], [3.303, 0.838, 15.678], [1.463, 5.651, 15.042], [2.02, 9.88, 17.807], [2.906, 7.598, 13.646], [5.092, 1.102, 21.541], [8.585, 6.356, 21.536], [3.332, 8.749, 23.552], [7.16, 5.112, 19.798], [8.232, 8.262, 19.02], [0.053, 7.727, 19.636], [6.965, 4.264, 17.908], [1.585, 2.354, 23.127], [8.721, 6.332, 19.5], [5.084, 7.602, 23.125], [3.267, 4.436, 16.53], [5.551, 2.846, 18.779], [10.337, 4.94, 22.019], [3.335, 6.307, 23.494], [1.589, 6.351, 21.536], [10.333, 8.751, 23.549], [3.335, 10.188, 22.024], [1.563, 6.402, 19.408], [6.834, 6.31, 23.493], [6.835, 8.752, 23.551], [8.586, 1.108, 21.541], [1.687, 0.737, 19.222], [1.587, 3.821, 21.732], [8.28, 1.464, 13.992], [3.336, 3.501, 23.549], [3.336, 4.939, 22.019], [8.584, 7.606, 23.121], [5.086, 2.356, 23.123], [3.337, 1.059, 23.493], [8.558, 1.132, 19.405], [1.581, 1.101, 21.544], [6.805, 0.256, 19.793], [3.392, 10.385, 20.009], [6.835, 10.194, 22.026], [9.806, 2.402, 17.062], [10.139, 10.184, 19.665], [6.152, 1.511, 16.355], [8.585, 2.355, 23.128], [6.468, 6.995, 15.45], [10.344, 5.182, 19.922], [6.839, 1.061, 23.501], [0.743, 3.714, 16.521], [4.008, 6.119, 14.294], [3.877, 3.938, 18.412], [9.996, 8.77, 17.175], [8.658, 0.603, 17.412], [9.98, 5.772, 15.977], [4.64, 9.943, 17.777], [8.27, 5.788, 12.947], [0.177, 1.742, 12.781], [9.305, 7.486, 14.709], [0.773, 3.972, 12.568], [0.119, 0.977, 15.87], [2.956, 7.777, 19.018], [8.396, 5.763, 17.533], [1.724, 0.639, 14.337], [6.749, 2.78, 14.767], [5.19, 5.427, 18.031]]}, "structure_after_r2SCAN": {"cell_angstrom": [10.5, 10.5, 29.0], "elements": "O O O O O O Si Si O Si Si O Si Si O O O Si O O O O O Si O Si O O O O O O Si O O Si Si Si O Si O O O O Si O O O Si O O Si Si Si O Si O O O Si O Si O O O Si O O O Si O O O Hf O Hf O O Hf O O O O O Hf Hf O O O O O O Hf O Hf O O O O Hf O O O O O O Hf Hf Hf Hf O O Hf O O O Hf Hf O O O Hf O O O Hf Hf Hf O Hf O O O Hf Hf O O Hf O O O O O Hf O O Pa O O O O Pa O O O Pa Pa O", "tags": "01001011010111000000111110000110010111011001010100001110001000111111111121122112221212221211211211112221111212112222212221212222212112111211211111111111111111", "positions_angstrom": [[6.141, 8.973, 7.743], [1.541, 6.5, 12.639], [9.391, 1.949, 9.503], [10.166, 5.298, 6.697], [1.024, 7.717, 10.257], [6.963, 2.756, 8.855], [8.365, 3.211, 9.622], [9.742, 8.498, 18.758], [1.742, 6.793, 5.925], [4.568, 8.816, 10.923], [8.683, 5.002, 7.303], [8.764, 0.366, 11.532], [7.486, 4.647, 12.027], [3.257, 8.554, 17.775], [5.403, 3.307, 6.898], [3.148, 7.397, 8.102], [1.824, 9.548, 8.426], [3.17, 6.574, 6.697], [3.683, 3.306, 8.875], [4.172, 9.455, 9.492], [5.321, 10.087, 11.626], [8.288, 2.546, 18.602], [9.684, 7.654, 12.055], [3.71, 3.371, 10.543], [5.319, 7.428, 10.53], [0.199, 6.823, 6.447], [8.494, 9.266, 7.019], [4.538, 7.1, 5.969], [6.724, 8.22, 5.448], [4.593, 2.168, 11.222], [10.539, 5.29, 11.134], [7.877, 6.436, 7.082], [0.592, 8.653, 9.013], [2.22, 3.327, 11.202], [10.077, 9.801, 9.496], [9.028, 0.412, 9.952], [0.455, 6.823, 11.463], [6.456, 8.225, 14.595], [7.638, 0.006, 9.257], [8.662, 7.23, 13.22], [9.904, 9.944, 13.778], [3.407, 5.007, 6.949], [8.854, 4.558, 8.876], [2.135, 2.923, 14.29], [5.357, 8.448, 6.386], [6.47, 3.863, 12.98], [4.016, 9.436, 6.728], [5.338, 1.188, 13.722], [8.147, 7.855, 6.237], [7.968, 3.675, 6.618], [6.979, 1.038, 6.91], [7.304, 10.127, 7.731], [4.599, 0.901, 12.273], [5.376, 5.841, 10.31], [7.178, 9.435, 15.446], [4.506, 4.257, 7.864], [0.11, 7.644, 7.849], [5.345, 5.358, 8.778], [7.275, 8.066, 13.201], [3.329, 9.028, 8.176], [9.567, 7.525, 5.469], [6.842, 2.643, 7.246], [8.345, 3.496, 11.234], [6.034, 4.199, 15.898], [3.441, 8.316, 11.95], [9.378, 0.747, 12.955], [4.276, 4.853, 11.002], [4.942, 8.804, 14.376], [6.841, 5.491, 10.847], [1.999, 3.908, 15.574], [3.627, 7.591, 16.501], [3.046, 0.583, 12.642], [10.322, 3.148, 23.52], [4.8, 5.93, 16.07], [0.696, 5.868, 17.481], [10.32, 9.838, 21.994], [5.071, 8.72, 21.707], [8.453, 3.34, 16.17], [5.026, -0.07, 15.708], [5.07, 5.998, 21.508], [5.071, 3.468, 21.698], [6.818, 3.149, 23.517], [0.155, 1.681, 18.797], [8.57, 8.724, 21.702], [4.942, 0.614, 19.298], [6.82, 4.587, 21.988], [10.323, 5.954, 23.46], [10.318, 0.705, 23.471], [1.896, 8.95, 14.474], [1.569, 8.718, 21.703], [9.922, 4.186, 14.044], [3.117, 1.738, 18.705], [1.57, 7.246, 23.091], [2.957, 4.602, 19.777], [9.229, 9.582, 15.764], [8.571, 3.473, 21.706], [3.265, 0.715, 15.614], [1.459, 5.323, 14.968], [1.994, 9.608, 17.793], [3.013, 7.513, 13.668], [5.078, 0.747, 21.51], [8.57, 6.001, 21.505], [3.317, 8.394, 23.522], [7.168, 4.785, 19.757], [8.242, 7.971, 18.994], [0.056, 7.405, 19.616], [6.974, 3.962, 17.899], [1.57, 1.999, 23.096], [8.723, 6.035, 19.481], [5.07, 7.248, 23.094], [3.292, 4.131, 16.5], [5.55, 2.543, 18.77], [10.322, 4.585, 21.988], [3.321, 5.952, 23.464], [1.575, 5.996, 21.506], [10.319, 8.396, 23.518], [3.32, 9.833, 21.993], [1.56, 6.083, 19.379], [6.82, 5.955, 23.462], [6.821, 8.397, 23.52], [8.571, 0.753, 21.51], [1.679, 0.442, 19.231], [1.572, 3.466, 21.702], [8.301, 1.428, 13.937], [3.322, 3.146, 23.519], [3.321, 4.584, 21.989], [8.57, 7.251, 23.09], [5.072, 2.001, 23.092], [3.323, 0.704, 23.463], [8.535, 0.784, 19.369], [1.566, 0.746, 21.513], [6.781, -0.075, 19.754], [3.391, 10.046, 19.972], [6.821, 9.839, 21.995], [9.793, 2.084, 17.051], [10.144, 9.866, 19.65], [6.127, 1.431, 16.29], [8.571, 2.0, 23.097], [6.424, 6.91, 15.509], [10.337, 4.864, 19.883], [6.825, 0.706, 23.471], [0.736, 3.411, 16.488], [4.041, 5.947, 14.262], [3.889, 3.63, 18.396], [10.043, 8.452, 17.164], [8.682, 0.269, 17.377], [9.951, 5.473, 15.95], [4.602, 9.69, 17.682], [8.266, 5.681, 12.985], [0.198, 1.706, 12.788], [9.301, 7.368, 14.74], [0.85, 3.984, 12.643], [0.137, 0.682, 15.852], [2.941, 7.47, 18.943], [8.416, 5.474, 17.513], [1.697, 0.49, 14.256], [6.774, 2.679, 14.688], [5.185, 5.117, 17.994]]}, "run_times": ["melt and quench of 2 cells with the learned potential PET-MAD, 64 runs (158 atoms): 2,570 to 5,644 s each on 4 vCPUs (AMD EPYC, Intel Xeon).", "r²SCAN relaxation, 128 runs (158 atoms): 248 to 4,506 s each on 16 vCPUs (AMD EPYC, Intel Xeon).", "HSE06 single point, 4 runs (158 atoms): 393 to 903 s each on 16 vCPUs (AMD EPYC, Intel Xeon)."]}